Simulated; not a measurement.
{"formula": "VNi4Al3", "space_group": "P4/mmm", "property": "electric field gradients and quadrupole couplings", "method": {"name": "r²SCAN", "program": "our DFT code", "known_error": "In our tests on 74 crystals, none a known magnet or with a U, 83 quadrupole couplings lay typically 10% from the measured ones, but small ones can be far off, and in four salts with nearly degenerate d orbitals Fe's Mössbauer splittings were mostly 1.6 to 3 times too large."}, "notes": ["The gradients are for atoms at rest. Vzz is the tensor's principal value of largest size. A coupling is the size of eQVzz/h, for the isotope's tabulated quadrupole moment Q (Stone, IAEA, INDC(NDS)-0833, 2021). A site's number counts its element's sites in the structure's order.", "The gradient at Ni is less sure than the known error says. In our repeats of gradients over 0.3 × 10²¹ V/m² that passed our other checks, our DFT code's and VASP's sizes differed by over a quarter at 17 of 48 sites of Ni and 12 of 44 of Ir, against 4% of all others.", "The gradients are those of the magnetic state, whose order, uneven filling of the orbitals or slight distortion can give a site a gradient or an asymmetry that the structure's symmetry forbids. Where it makes a site's atoms differ, the largest is given. An NQR line leaves out the hyperfine field of that order, which would split it."], "caution": "Some of these results are doubtful; see the notes after them.", "structure": {"cell": {"a": 4.101, "c": 5.644}, "sites": [["V", "1a", 0, 0, 0], ["Ni", "4i", 0, 0.5, 0.2409], ["Al", "1b", 0, 0, 0.5], ["Al", "1c", 0.5, 0.5, 0], ["Al", "1d", 0.5, 0.5, 0.5]], "relaxed_in": "r²SCAN", "starting_structure": "a calculated one from the Alexandria database"}, "values": {"sites": {"V": {"Vzz_1e21_V_per_m2": -1.58, "asymmetry": 0.0, "isotope": "51V", "quadrupole_coupling_size_MHz": 1.99, "highest_NQR_line_MHz": 0.426}, "Ni": {"Vzz_1e21_V_per_m2": -0.7, "asymmetry": 0.87, "isotope": "61Ni", "quadrupole_coupling_size_MHz": 2.73, "highest_NQR_line_MHz": 1.53}, "Al1": {"Vzz_1e21_V_per_m2": -2.3, "asymmetry": 0.0, "Vzz_axis": "along c", "isotope": "27Al", "quadrupole_coupling_size_MHz": 8.17, "highest_NQR_line_MHz": 2.45}, "Al2": {"Vzz_1e21_V_per_m2": 1.34, "asymmetry": 0.0, "Vzz_axis": "along c", "isotope": "27Al", "quadrupole_coupling_size_MHz": 4.75, "highest_NQR_line_MHz": 1.43}, "Al3": {"Vzz_1e21_V_per_m2": -0.06, "asymmetry": 0.0, "Vzz_axis": "along c", "isotope": "27Al", "quadrupole_coupling_size_MHz": 0.211, "highest_NQR_line_MHz": 0.063}}}, "ground_state": {"method": "r²SCAN", "program": "our DFT code", "energy_above_hull_meV_per_atom": 30, "magnetic_order": "antiferromagnetic", "kind_of_order_is_decided_in_this_method": false}, "notes_on_the_results": {"notes": ["By Löwdin's projections, Al1's p orbital along the axis of Vzz holds 1.06 electrons, and the two across it 0.81 each on average; Al2's p orbital along the axis of Vzz holds 0.78 electrons, and the two across it 0.96 each on average; Al3's p orbital along the axis of Vzz holds 0.80 electrons, and the two across it 0.81 each on average. These counts move charge from anions to cations, so they compare only between sites with like neighbours, and to about 0.03 electron. In our tests such counts followed large changes of a gradient, but not always those of about 10%.", "At V and Ni, a coarser mesh of k-points may change the gradient by up to a quarter, or by 0.04 × 10²¹ V/m² where it is small.", "Where the asymmetry is near 1, Vzz's sign and axis say little.", "The remaining notes are on the crystal's structure and ground state.", "The magnetic order is undecided, since the lowest states are too close to rank with confidence. Only some starts reach its moments, and DFT often gives such a metal moments that the real one lacks, so this one's may not be real."]}, "run_times": {"this_property": ["Our DFT code, r²SCAN single point with electric field gradients, 2 runs (16 atoms, spin-polarised): 37 s (432 k-points) and 59 s (972 k-points) on 16 vCPUs (AMD EPYC).", "Our DFT code, r²SCAN single point (16 atoms, 432 k-points, spin-polarised): 43 s on 16 vCPUs (AMD EPYC).", "Together these used 37 vCPU-minutes."]}}